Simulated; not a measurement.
{"formula": "Pr(SO4)Cl", "space_group": "P2_1/c", "property": "electric field gradients and quadrupole couplings", "method": {"name": "r²SCAN", "program": "our DFT code", "known_error": "In our tests on 74 crystals, 83 quadrupole couplings of various elements lay typically 10% from the measured ones, and within 25% four times in five, though small ones can be far off."}, "notes": ["The gradients are for atoms at rest. Vzz is the tensor's principal value of largest size. A coupling is the size of eQVzz/h, for the isotope's tabulated quadrupole moment Q (Stone, IAEA, INDC(NDS)-0833, 2021). A site's number counts its element's sites in the structure's order.", "Any hyperfine field from the 4f moments of Pr is left out.", "The remaining notes are on the crystal's structure and ground state.", "Pr is calculated as trivalent, with its 4f electrons held in the core, so their moment and levels are left out. Its PAW file is pslibrary's, regenerated with an added f projector that was set by agreement with VASP.", "Pr's filled 4f level can really lie above the anions' bands, and narrow the gap greatly.", "The gap in r²SCAN is usually too narrow, unless a real 4f level lies inside it."], "caution": "Some of these results are doubtful; see the notes after them.", "values": {"sites": {"Pr": {"Vzz_1e21_V_per_m2": null}, "S": {"Vzz_1e21_V_per_m2": -1.57, "asymmetry": 0.91, "isotope": "33S", "quadrupole_coupling_size_MHz": 2.64, "highest_NQR_line_MHz": 1.49}, "Cl": {"Vzz_1e21_V_per_m2": -3.94, "asymmetry": 0.55, "Vzz_axis": "at 61° to its shortest bond (to Pr)", "isotope": "35Cl", "quadrupole_coupling_size_MHz": 7.79, "highest_NQR_line_MHz": 4.09}, "O1": {"Vzz_1e21_V_per_m2": 13.7, "asymmetry": 0.28, "isotope": "17O", "quadrupole_coupling_size_MHz": 8.49, "highest_NQR_line_MHz": 2.51}, "O2": {"Vzz_1e21_V_per_m2": 13.4, "asymmetry": 0.27, "isotope": "17O", "quadrupole_coupling_size_MHz": 8.31, "highest_NQR_line_MHz": 2.46}, "O3": {"Vzz_1e21_V_per_m2": 13.6, "asymmetry": 0.16, "isotope": "17O", "quadrupole_coupling_size_MHz": 8.43, "highest_NQR_line_MHz": 2.52}, "O4": {"Vzz_1e21_V_per_m2": 13.9, "asymmetry": 0.07, "isotope": "17O", "quadrupole_coupling_size_MHz": 8.58, "highest_NQR_line_MHz": 2.57}}}, "structure": {"cell": {"a": 6.702, "b": 8.12, "c": 8.584, "beta": 114.07}, "sites": [["Pr", "4e", 0.1141, 0.1954, 0.2243], ["S", "4e", 0.278, 0.583, 0.0652], ["Cl", "4e", 0.2324, 0.0358, 0.9717], ["O", "4e", 0.1273, 0.6854, 0.112], ["O", "4e", 0.1768, 0.5821, 0.8726], ["O", "4e", 0.2892, 0.0877, 0.6236], ["O", "4e", 0.494, 0.6573, 0.1266]], "relaxed_in": "r²SCAN", "starting_structure": "a calculated one from the Materials Project"}, "ground_state": {"method": "r²SCAN", "program": "our DFT code", "energy_above_hull_meV_per_atom": 0, "magnetic_order_without_4f_moments": "none"}, "notes_on_the_results": {"notes": ["In 10²¹ V/m², Vzz comes out as +11.2 (asymmetry 0.15) at Pr. That isn't given as a value, since the 4f electrons are frozen as a round shell, which leaves out their own gradient.", "By Löwdin's projections, Cl's p orbital along the axis of Vzz holds 1.87 electrons, and the two across it 1.80 each on average. These counts move charge from anions to cations, so they compare only between sites with like neighbours, and to about 0.03 electron. In our tests an imbalance of under 0.2 electron followed the gradient poorly.", "Where the asymmetry is near 1, Vzz's sign and axis say little."]}, "run_times": {"this_property": ["Our DFT code, r²SCAN single point with electric field gradients (28 atoms, 96 k-points): 12 s on 16 vCPUs (AMD EPYC).", "Our DFT code, r²SCAN single point (28 atoms, 96 k-points): 13 s on 16 vCPUs (AMD EPYC).", "Together these used 6.7 vCPU-minutes."]}}